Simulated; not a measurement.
{"formula": "Hg2O(NO3)", "space_group": "P2_1/c", "property": "band gap", "method": {"name": "HSE06, without phonons or spin–orbit coupling, but for the values that name the coupling", "program": "dft", "known_error": "In our tests on 150 semiconductors to which it gave 1 to 4 eV, HSE06 missed the measured gap by 0.3 eV on average, and was up to about 1 eV too narrow in ionic ones."}, "notes": ["The change that spin–orbit coupling makes to the gap is from HSE06 made self-consistent with it.", "Coordinates of k are in the reciprocal axes of the conventional cell."], "structure": {"cell": {"a": 5.532, "b": 6.649, "c": 11.378, "beta": 101.06}, "sites": [["Hg", "4e", 0.0029, 0.1846, 0.2605], ["Hg", "4e", 0.3249, 0.5179, 0.5564], ["N", "4e", 0.4476, 0.0263, 0.6363], ["O", "4e", 0.0153, 0.5539, 0.6453], ["O", "4e", 0.2396, 0.1041, 0.6024], ["O", "4e", 0.3658, 0.5946, 0.8953], ["O", "4e", 0.4673, 0.6265, 0.2047]], "relaxed_in": "r²SCAN+rVV10", "starting_structure": "a calculated one from the Materials Project"}, "values": {"band_gap_eV": 2.56, "gap_type": "direct", "valence_top_at": "zone-boundary point k = (0.5, 0, 0)", "conduction_bottom_at": "zone-boundary point k = (0.5, 0, 0)", "least_direct_gap_eV": 2.56, "band_gap_with_spin_orbit_eV": 2.58, "least_direct_gap_with_spin_orbit_eV": 2.58}, "ground_state": {"method": "r²SCAN+rVV10", "program": "dft", "energy_above_hull_meV_per_atom": 0, "band_gap_eV": 1.81, "band_gap_with_spin_orbit_eV": 1.83, "magnetic_order": "none"}, "run_times": {"this_property": ["HSE06 single point with band energies, 2 runs (28 atoms): 17 s (12 k-points, bands at 1 k-point) and 35 s (24 k-points, bands at 2 k-points) on 16 vCPUs (AMD EPYC).", "HSE06+SOC single point with band energies (28 atoms, 12 k-points, bands at 1 k-point): 87 s on 32 vCPUs (AMD EPYC).", "Together these used 60 vCPU-minutes."]}}